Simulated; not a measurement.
{"material": "amorphous Al₆₃Si₃₂B₅ oxynitride with 33% N", "family": "silicate glasses and oxynitrides", "design": {"base": "Al", "second": "B", "second_percent": 5, "third": "Si", "third_percent": 32, "fourth": null, "fourth_percent": 0, "nitrogen": 33}, "nominal_atomic_percent": {"Al": 25.98, "B": 2.06, "N": 19.39, "O": 39.37, "Si": 13.2}, "method": "One cell of this glass, which learned potentials quenched from the melt and DFT then relaxed. One cell's values scatter about the glass's. Springs kept the hot anions from pairing. So fast a quench leaves more disorder than a real glass has, and the composition may really crystallise or unmix. VASP then calculated the cells in r²SCAN+rVV10 at one k-point, without spin. A learned potential proposes how the ions follow a strain or a field, and directions in which it slides are pinned. That can leave one cell's modulus a fifth too high. The moduli are Voigt's averages, an upper bound. Neighbours are counted within 1.32 times the cation's usual distance to its three nearest anions, and their means are over the cations. The mean bond length averages each kind of bond's median. The formation energy is from the elements' crystals and molecules, with no correction. The electrons' responses are plain r²SCAN's. The spectrum is of independent electrons on a finer mesh, with the empty bands raised by HSE06's shift. Tauc's line is fitted where α is 30,000 to 200,000 per cm, and no gap is given where it ends well below the cells' lowest transitions. The index is at 633 nm, from ε∞ in a finite field, with that spectrum's dispersion.", "check_against_measurements": {"summary": "Against measurements on dense films and bulk glasses of oxides and oxynitrides, this method's mean error, and its root-mean-square error in a change, were: density 1% low and 5% (45 cases); Young's modulus 18% low and 21% (29 cases); index 1% high and 3% (34 cases); dielectric constant κ 3% low and 37% (76 cases); Tauc gap 13% low and 23% (31 cases, and 1 with no value). Over amorphous materials of all sorts, they were 1% high and 2% for 50 bond lengths, and 1% high and 13% for 53 coordination numbers. No formation energy or thermal conductivity was compared.", "properties": {"density": {"bar": "met", "least_change_taken_as_resolved": "12%"}, "Young's modulus": {"bar": "missed, with an error in a change of 21% (23% among films), against a bar of 11% and 64% for predicting no change", "least_change_taken_as_resolved": "26%"}, "refractive index": {"bar": "missed, with an error in a change of 4.1% among films, against a bar of 3.5% and 19% for predicting no change", "least_change_taken_as_resolved": "7%"}, "dielectric constant κ": {"bar": "missed, with an error in a change of 37% (45% among films), against a bar of 15% and 90% for predicting no change", "least_change_taken_as_resolved": "45%"}, "Tauc gap": {"bar": "missed, with an error in a change of 23%, against a bar of 9% and 39% for predicting no change", "least_change_taken_as_resolved": "26%"}, "mean bond length": {"bar": "missed, with an error in a change of 2.7% among films, against a bar of 2% and 22% for predicting no change", "least_change_taken_as_resolved": "4%"}, "mean coordination number": {"bar": "missed, with an error in a change of 13% (15% among films), against a bar of 10% and 69% for predicting no change", "least_change_taken_as_resolved": "17%"}}}, "atoms_in_the_cell": {"Al": 25, "B": 2, "N": 19, "O": 38, "Si": 13}, "density_g_per_cm3": 2.962, "youngs_modulus_gpa": 147.913, "mean_coordination": 4.125, "mean_bond_length_angstrom": 1.777, "formation_energy_ev_per_atom": -2.4, "static_dielectric_constant": 8.355, "refractive_index": 1.776, "tauc_gap_ev": 4.962, "bulk_modulus_gpa": 109.43, "shear_modulus_gpa": 58.018, "electronic_dielectric_constant": 3.09, "hse06_gap_between_levels_at_gamma_ev": 3.941, "failures": [], "structure_from_the_learned_potential": {"cubic_cell_side_angstrom": 10.302, "positions_angstrom": {"Al": [[5.697, 5.001, 1.707], [2.866, 0.995, 7.173], [1.228, 3.176, 4.351], [3.52, 5.343, 9.789], [0.993, 3.372, 7.024], [2.324, 8.112, 0.455], [4.941, 8.224, 0.051], [3.939, 3.589, 5.748], [8.881, 9.354, 9.472], [2.465, 0.223, 2.847], [0.554, 6.145, 5.175], [0.653, 0.48, 4.919], [9.161, 2.196, 9.013], [6.908, 2.775, 3.813], [0.515, 7.618, 8.254], [9.362, 4.893, 2.56], [6.602, 2.681, 6.757], [5.691, 7.617, 3.226], [3.406, 5.486, 3.954], [6.121, 5.536, 8.685], [8.209, 10.296, 3.56], [7.313, 7.759, 7.245], [5.821, 2.953, 9.517], [3.908, 0.437, 10.206], [0.978, 7.609, 3.147]], "B": [[5.409, 0.258, 3.526], [9.478, 8.046, 6.543]], "N": [[6.651, 0.942, 3.552], [0.652, 7.685, 6.308], [9.083, 8.343, 7.925], [9.739, 6.447, 3.671], [0.339, 2.208, 5.8], [4.213, 0.851, 2.945], [4.926, 1.822, 0.366], [9.148, 0.22, 5.124], [5.222, 9.146, 4.175], [0.163, 3.396, 8.612], [7.43, 5.673, 1.252], [3.612, 8.063, 6.249], [1.43, 8.732, 9.273], [9.936, 0.61, 9.797], [5.216, 4.696, 10.195], [2.002, 4.572, 0.17], [1.603, 9.173, 4.065], [1.563, 0.189, 1.158], [8.41, 7.49, 5.814]], "O": [[9.692, 4.871, 0.508], [1.703, 10.166, 6.404], [0.932, 4.617, 5.784], [0.673, 5.994, 8.65], [6.36, 7.364, 9.525], [7.906, 5.5, 8.876], [2.801, 2.772, 6.905], [3.613, 5.712, 8.032], [8.391, 1.746, 7.489], [1.469, 1.492, 3.661], [6.841, 6.494, 3.927], [2.941, 3.792, 4.312], [7.845, 2.736, 5.435], [3.654, 7.024, 10.272], [4.178, 5.435, 5.591], [0.82, 4.182, 2.829], [8.652, 8.13, 0.411], [9.231, 0.583, 2.242], [8.092, 8.579, 3.264], [2.029, 6.528, 4.185], [6.049, 3.903, 7.912], [4.837, 9.623, 9.098], [6.212, 9.258, 6.945], [5.484, 2.953, 5.397], [4.237, 0.395, 6.302], [8.246, 3.691, 3.05], [1.309, 7.348, 1.545], [4.596, 6.079, 2.771], [5.85, 6.649, 7.203], [2.555, 0.851, 8.972], [3.038, 2.957, 1.916], [7.773, 3.112, 9.974], [5.555, 3.411, 2.564], [3.703, 9.257, 0.888], [7.348, 10.114, 9.26], [5.836, 1.542, 8.025], [0.427, 2.555, 1.059], [6.068, 8.013, 1.499]], "Si": [[0.58, 4.71, 9.572], [0.039, 0.996, 1.235], [8.137, 4.735, 10.266], [4.823, 9.29, 5.797], [7.324, 7.296, 0.637], [1.641, 3.563, 1.469], [1.292, 0.007, 9.741], [6.112, 10.276, 8.309], [4.51, 2.221, 1.966], [4.226, 6.533, 6.8], [8.26, 7.246, 4.148], [2.003, 8.654, 5.7], [9.019, 1.691, 5.933]]}}, "structure_relaxed_by_dft": {"cubic_cell_side_angstrom": 10.276, "positions_angstrom": {"Al": [[5.683, 4.986, 1.703], [2.858, 1.0, 7.15], [1.233, 3.161, 4.353], [3.518, 5.314, 9.756], [1.003, 3.375, 7.017], [2.321, 8.07, 0.434], [4.927, 8.209, 0.037], [3.957, 3.58, 5.726], [8.846, 9.34, 9.453], [2.452, 0.219, 2.839], [0.532, 6.129, 5.174], [0.658, 0.468, 4.907], [9.132, 2.202, 9.001], [6.886, 2.768, 3.809], [0.508, 7.612, 8.229], [9.346, 4.883, 2.554], [6.619, 2.686, 6.735], [5.667, 7.591, 3.214], [3.388, 5.47, 3.93], [6.115, 5.524, 8.656], [8.183, 10.26, 3.566], [7.3, 7.739, 7.257], [5.802, 2.944, 9.483], [3.892, 0.44, 10.187], [0.968, 7.58, 3.131]], "B": [[5.395, 0.253, 3.518], [9.439, 8.041, 6.519]], "N": [[6.633, 0.935, 3.544], [0.649, 7.666, 6.292], [9.055, 8.342, 7.907], [9.705, 6.429, 3.659], [0.359, 2.18, 5.812], [4.196, 0.846, 2.95], [4.93, 1.812, 0.368], [9.13, 0.191, 5.131], [5.2, 9.107, 4.165], [0.153, 3.403, 8.595], [7.412, 5.673, 1.251], [3.604, 8.038, 6.244], [1.434, 8.721, 9.24], [9.904, 0.618, 9.773], [5.216, 4.681, 10.162], [2.004, 4.56, 0.181], [1.606, 9.145, 4.045], [1.556, 0.199, 1.153], [8.373, 7.447, 5.81]], "O": [[9.674, 4.875, 0.527], [1.706, 10.137, 6.383], [0.917, 4.591, 5.754], [0.679, 5.996, 8.643], [6.36, 7.359, 9.49], [7.901, 5.497, 8.852], [2.815, 2.78, 6.889], [3.587, 5.656, 7.993], [8.357, 1.753, 7.477], [1.449, 1.488, 3.646], [6.803, 6.455, 3.919], [2.942, 3.775, 4.301], [7.86, 2.727, 5.406], [3.65, 7.0, 10.212], [4.182, 5.423, 5.555], [0.818, 4.173, 2.835], [8.641, 8.125, 0.422], [9.204, 0.573, 2.249], [8.043, 8.546, 3.263], [2.015, 6.51, 4.18], [6.051, 3.906, 7.876], [4.815, 9.603, 9.068], [6.203, 9.238, 6.927], [5.502, 2.94, 5.363], [4.229, 0.395, 6.285], [8.217, 3.687, 3.029], [1.311, 7.308, 1.532], [4.565, 6.068, 2.739], [5.832, 6.633, 7.189], [2.546, 0.86, 8.946], [3.03, 2.937, 1.909], [7.763, 3.109, 9.954], [5.538, 3.406, 2.567], [3.679, 9.227, 0.879], [7.319, 10.101, 9.245], [5.815, 1.553, 7.998], [0.409, 2.559, 1.064], [6.044, 8.004, 1.491]], "Si": [[0.585, 4.707, 9.558], [0.034, 0.997, 1.24], [8.12, 4.733, 10.249], [4.814, 9.261, 5.787], [7.312, 7.29, 0.646], [1.636, 3.555, 1.477], [1.283, 0.014, 9.715], [6.088, 10.263, 8.284], [4.506, 2.209, 1.966], [4.214, 6.503, 6.782], [8.221, 7.212, 4.147], [1.999, 8.622, 5.679], [9.013, 1.67, 5.927]]}}, "run_times": ["melt and quench on the learned potential PET-MAD-S 1.6 (with VASP's single points, to correct its pressure), 6 runs (97 to 102 atoms): 5,715 to 5,979 s each on 4 vCPUs (AMD EPYC).", "r²SCAN+rVV10 relaxation in VASP, 6 runs (97 to 102 atoms): 160 to 428 s each on 16 vCPUs (AMD EPYC, Intel Xeon).", "r²SCAN response to a field in VASP, 4 runs (97 to 102 atoms): 500 to 1,167 s each on 16 vCPUs (AMD EPYC).", "r²SCAN+rVV10 force constants in VASP, 4 runs (97 to 102 atoms): 356 to 577 s each on 16 vCPUs (AMD EPYC).", "r²SCAN+rVV10 elastic constants in VASP, 6 runs (97 to 102 atoms): 394 to 808 s each on 16 vCPUs (AMD EPYC).", "HSE06 levels in VASP, 4 runs (97 to 102 atoms): 73 to 86 s each on 16 vCPUs (AMD EPYC).", "r²SCAN optical spectrum in VASP, 4 runs (97 to 102 atoms): 229 to 522 s each on 16 vCPUs (AMD EPYC, Intel Xeon)."]}